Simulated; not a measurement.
{"material": "amorphous SiO₂/largely crystalline HfO₂ with an oxide layer of 75% Al and 25% Eu", "family": "dipole layers between amorphous silica and largely crystalline hafnia", "design": {"dopant": "Eu", "codopant": "Al", "share": 75}, "added_cations_1e14_per_cm2": {"Al": 5.44, "Eu": 1.81}, "method": "Learned potentials made this structure. NEP89 quenched the two films, and PET-MAD relaxed them, and then, with every mass set to 25 u, melted the middle of the stack at 5000 K, held it at 3200 K for 4.5 ps, cooled it to 1400 K in 9 ps and then to 100 K, and relaxed it. r²SCAN in VASP at 420 eV (PAW, Γ point, dipole correction) then relaxed it for up to 12 steps, towards 0.12 eV/Å. Atoms tagged 0 stayed where the potentials put them, and those tagged 2 moved as one body. A threshold shift is the vacuum step of a blank, which is the same stack with a layer of HfO₂, less this stack's. The learned potential is poor for open 4f shells, so it melted Y in place of Eu, and only the DFT relaxation tells the two apart. There Eu is trivalent, with its 4f electrons held in the core, so their levels are left out of the gap. Our DFT code has no PAW file of Eu, Gd or Yb with 4f in the core, so VASP calculated these cells. The undoped ones are our DFT code's.", "check_against_measurements": "This method missed its check: for six elements, differences between mean shifts were 0.32 V off, where 0.25 was allowed and predicting no change gives 0.44. That supports a large change's direction, and not its size. The other quantities are unchecked. Measured with Al alone, in other stacks: +40 mV for each 10¹⁴/cm² (Suarez-Segovia et al., IEEE Electron Device Letters), and +0.12 V for 0.56 nm of its oxide (Zheng et al., IEEE Transactions on Electron Devices, 2022). No measured shift was compared for Eu.", "limits": "There is no silicon channel, gate metal or fixed charge, and the layer was put at the interface by hand. The potentials have no explicit long-range electrostatics. PET-MAD's energies favour large dipoles more than r²SCAN's do, so it probably exaggerates differences between layers. The slab's free faces can set its gap. The melt's height is fixed by an assumed volume for each oxide, which the added thickness mostly repeats.", "note": "This is one small glass. Its step scatters from glass to glass by 0.6 to 1.2 V, depending on the layer, so only the mean of many is a prediction. A state's shares are of its weight inside VASP's PAW spheres, and another division would give other shares.", "zero_of_the_shifts": "The blank only adds HfO₂ to HfO₂, which should shift nothing, yet its vacuum step lies 0.26 ± 0.05 V from that of the stack with no layer, for an unknown cause. So the zero of these shifts is unsure by about that much, and those from the blank were mostly more negative than the measured ones.", "threshold_shift_of_all_cells_V": {"mean": 0.061, "standard_error": 0.088, "cells": 125, "mean_from_the_stack_with_no_layer": 0.329}, "r2SCAN": {"vacuum_step_hafnia_less_silica_eV": -1.939, "slab_gap_eV": 4.139, "highest_filled_state_shares": {"O": 0.84, "Si": 0.0, "Hf": 0.0, "Al": 0.0, "Eu": 0.15}, "lowest_empty_state_shares": {"O": 0.14, "Si": 0.0, "Hf": 0.86, "Al": 0.0, "Eu": 0.0}, "threshold_shift_V": -0.005, "largest_force_left_eV_per_angstrom": 0.106, "dopants": {"Al": {"effective_coordination_number": 3.85, "oxygen_bond_angstrom": 1.766, "share_of_its_oxygens_on_Si": 0.33, "share_of_its_oxygens_on_Hf": 0.52}, "Eu": {"effective_coordination_number": 5.2, "oxygen_bond_angstrom": 2.292, "share_of_its_oxygens_on_Si": 0.5, "share_of_its_oxygens_on_Hf": 0.4}}, "Si_O_Si_bridges": 43, "oxygens_on_one_Si": 10, "O_O_bonds": 0}, "structure_from_the_learned_potentials": {"cell_angstrom": [10.5, 10.5, 29.0], "elements": "O O O O O Si Si O Si Si Si Si O O O O O O Si O O O Si O Si Si O Si Si O O O O O O Si O O O O Si O O O O Si Si Si O O O Si Si Si O O O O O O O Si O O O Si O O Si Si O O Hf Hf O Hf Hf O Hf O O O O O Hf O O O O Hf O O Hf Hf Hf Hf Hf O Hf O O Hf Hf O O O O O O O O Hf O O Hf O Hf O O O O O Hf O O Hf O O O O O Hf O O O O Hf O Hf O O O Hf O O Al O Al O Al O O O Al O Al O O Eu Al O O Eu O", "tags": "11100010101011010011110001001100010111001110101101010011110111000111000021212112221112111112212111112221211122222222222121111112212221112112122211111111111111111111", "positions_angstrom": [[7.251, 2.445, 11.723], [1.63, 7.592, 10.27], [9.433, 1.159, 12.922], [3.056, 2.138, 5.448], [9.836, 2.84, 7.741], [6.588, 8.017, 8.698], [10.168, 8.008, 13.839], [6.633, 6.939, 7.494], [2.938, 8.247, 9.572], [5.746, 5.693, 7.006], [7.577, 3.985, 12.185], [9.728, 3.36, 6.187], [8.945, 10.203, 10.648], [3.301, 9.874, 13.2], [7.892, 8.933, 8.543], [2.662, 0.697, 11.027], [4.562, 0.267, 6.616], [6.863, 2.815, 7.681], [5.747, 6.193, 11.181], [2.81, 3.376, 10.732], [4.906, 2.633, 12.75], [6.264, 7.253, 10.067], [1.737, 2.535, 6.282], [1.404, 1.349, 7.358], [3.181, 6.99, 6.861], [0.276, 6.973, 9.614], [0.522, 5.616, 8.69], [4.098, 9.515, 7.482], [8.898, 10.277, 12.282], [1.212, 8.346, 14.199], [2.936, 9.624, 8.634], [5.341, 8.984, 8.371], [10.031, 4.957, 6.312], [1.288, 2.411, 12.482], [1.696, 6.51, 6.46], [1.829, 2.083, 10.979], [3.792, 8.756, 10.871], [3.704, 7.665, 14.643], [3.284, 7.019, 8.496], [5.412, 4.876, 8.367], [3.764, 10.19, 11.645], [0.666, 1.848, 9.833], [6.902, 4.986, 11.12], [1.871, 3.975, 7.05], [4.184, 5.602, 10.946], [6.883, 3.196, 6.086], [10.303, 5.567, 12.016], [2.934, 4.756, 11.626], [3.531, 8.483, 6.36], [1.322, 5.212, 11.632], [0.426, 2.668, 5.326], [2.684, 8.913, 14.368], [5.512, 3.273, 8.481], [0.095, 1.511, 8.314], [10.215, 8.35, 8.966], [9.855, 9.01, 12.637], [9.745, 6.414, 10.754], [10.132, 6.436, 13.358], [6.562, 4.777, 5.957], [5.212, 0.441, 11.468], [9.326, 4.138, 12.262], [9.178, 9.592, 9.178], [9.449, 0.382, 8.216], [4.343, 6.039, 6.281], [8.344, 2.953, 5.479], [5.655, 2.029, 11.45], [5.425, 2.667, 9.974], [5.809, 6.819, 12.63], [0.892, 5.282, 7.152], [4.426, 1.811, 6.239], [4.299, 2.592, 7.662], [5.72, 2.302, 5.391], [7.393, 1.779, 23.244], [0.455, 2.576, 19.402], [2.14, 0.636, 23.663], [0.382, 7.918, 19.567], [3.892, 1.786, 23.243], [5.665, 9.454, 20.071], [9.046, 0.04, 18.374], [2.137, 5.889, 23.671], [0.389, 3.039, 21.665], [9.14, 8.329, 23.612], [2.767, 1.82, 16.41], [9.955, 8.627, 17.741], [3.955, 3.04, 19.579], [5.644, 0.635, 23.666], [1.892, 4.864, 16.344], [5.625, 6.95, 19.36], [2.42, 1.717, 19.208], [7.366, 2.749, 19.526], [0.378, 0.845, 17.916], [0.387, 5.564, 21.856], [3.888, 7.039, 23.241], [2.358, 0.423, 17.561], [9.14, 9.697, 22.134], [5.853, 5.5, 17.992], [7.401, 7.993, 19.559], [5.739, 4.157, 20.041], [9.153, 5.321, 18.486], [0.467, 6.279, 18.359], [9.138, 5.887, 23.674], [0.389, 1.782, 23.244], [5.641, 9.7, 22.138], [2.061, 9.44, 19.699], [5.64, 5.891, 23.67], [5.518, 6.539, 16.326], [5.996, 9.282, 15.408], [2.071, 4.168, 19.86], [7.392, 0.314, 21.846], [5.639, 3.078, 23.618], [9.141, 3.074, 23.626], [2.139, 9.703, 22.135], [2.136, 8.33, 23.607], [0.389, 8.29, 21.654], [7.39, 7.036, 23.243], [0.389, 0.317, 21.848], [9.139, 4.446, 22.151], [7.399, 3.037, 21.665], [5.636, 8.332, 23.613], [7.4, 4.176, 18.049], [3.89, 8.291, 21.655], [10.423, 3.678, 17.809], [2.351, 5.608, 18.256], [4.78, 3.823, 15.244], [7.248, 9.358, 18.112], [4.585, 8.395, 16.347], [2.267, 6.933, 19.927], [7.394, 8.286, 21.656], [3.889, 5.564, 21.858], [0.223, 3.36, 14.752], [3.893, 0.317, 21.85], [5.64, 4.452, 22.148], [2.142, 3.077, 23.618], [9.131, 4.06, 20.052], [9.527, 5.714, 16.36], [7.789, 6.796, 17.796], [0.388, 7.038, 23.24], [4.095, 4.465, 18.108], [3.774, 8.304, 19.545], [9.138, 0.63, 23.664], [9.164, 9.417, 20.035], [7.392, 5.563, 21.857], [2.137, 4.45, 22.147], [3.892, 3.039, 21.661], [6.989, 4.215, 13.676], [6.722, 10.396, 14.362], [9.172, 8.211, 15.081], [0.183, 4.414, 16.148], [7.379, 1.227, 18.127], [5.942, 0.097, 18.631], [3.432, 7.292, 17.771], [9.102, 6.835, 19.943], [6.59, 1.493, 14.844], [9.104, 7.446, 16.621], [2.798, 9.597, 15.867], [10.239, 2.634, 13.226], [3.228, 4.789, 13.219], [7.459, 9.955, 12.903], [2.69, 3.308, 14.842], [5.879, 2.907, 14.251], [5.399, 1.657, 19.412], [9.215, 1.592, 19.749], [4.974, 5.821, 14.26], [4.348, 9.859, 17.955]]}, "structure_after_r2SCAN": {"cell_angstrom": [10.5, 10.5, 29.0], "elements": "O O O O O Si Si O Si Si Si Si O O O O O O Si O O O Si O Si Si O Si Si O O O O O O Si O O O O Si O O O O Si Si Si O O O Si Si Si O O O O O O O Si O O O Si O O Si Si O O Hf Hf O Hf Hf O Hf O O O O O Hf O O O O Hf O O Hf Hf Hf Hf Hf O Hf O O Hf Hf O O O O O O O O Hf O O Hf O Hf O O O O O Hf O O Hf O O O O O Hf O O O O Hf O Hf O O O Hf O O Al O Al O Al O O O Al O Al O O Eu Al O O Eu O", "tags": "11100010101011010011110001001100010111001110101101010011110111000111000021212112221112111112212111112221211122222222222121111112212221112112122211111111111111111111", "positions_angstrom": [[7.415, 2.306, 11.565], [1.624, 7.623, 10.265], [9.602, 1.004, 12.892], [3.056, 2.138, 5.448], [9.836, 2.84, 7.741], [6.588, 8.017, 8.698], [10.411, 7.849, 13.776], [6.633, 6.939, 7.494], [2.944, 8.239, 9.561], [5.746, 5.693, 7.006], [7.755, 3.844, 12.032], [9.728, 3.36, 6.187], [9.095, 10.098, 10.629], [3.518, 9.792, 13.174], [7.892, 8.933, 8.543], [2.804, 0.614, 10.999], [4.562, 0.267, 6.616], [6.863, 2.815, 7.681], [5.907, 6.08, 11.111], [2.922, 3.28, 10.635], [5.112, 2.386, 12.742], [6.34, 7.211, 10.047], [1.737, 2.535, 6.282], [1.404, 1.349, 7.358], [3.181, 6.99, 6.861], [0.291, 6.962, 9.604], [0.522, 5.616, 8.69], [4.098, 9.515, 7.482], [9.085, 10.116, 12.251], [1.479, 8.15, 14.069], [2.936, 9.624, 8.634], [5.341, 8.984, 8.371], [10.031, 4.957, 6.312], [1.449, 2.3, 12.422], [1.696, 6.51, 6.46], [1.952, 1.987, 10.906], [3.863, 8.659, 10.837], [3.993, 7.511, 14.513], [3.284, 7.019, 8.496], [5.412, 4.876, 8.367], [3.914, 10.098, 11.592], [0.73, 1.78, 9.823], [7.062, 4.864, 10.991], [1.871, 3.975, 7.05], [4.339, 5.5, 10.901], [6.883, 3.196, 6.086], [10.454, 5.453, 11.948], [3.072, 4.648, 11.542], [3.531, 8.483, 6.36], [1.476, 5.147, 11.531], [0.426, 2.668, 5.326], [2.937, 8.737, 14.292], [5.512, 3.273, 8.481], [0.095, 1.511, 8.314], [10.219, 8.29, 8.88], [10.074, 8.871, 12.596], [9.818, 6.361, 10.77], [10.323, 6.273, 13.321], [6.562, 4.777, 5.957], [5.37, 0.301, 11.315], [9.496, 4.004, 12.158], [9.216, 9.552, 9.128], [9.449, 0.382, 8.216], [4.343, 6.039, 6.281], [8.344, 2.953, 5.479], [5.809, 1.886, 11.362], [5.472, 2.632, 9.963], [6.065, 6.666, 12.567], [0.892, 5.282, 7.152], [4.426, 1.811, 6.239], [4.299, 2.592, 7.662], [5.72, 2.302, 5.391], [7.743, 1.439, 23.109], [0.786, 2.279, 19.288], [2.49, 0.296, 23.528], [0.736, 7.597, 19.457], [4.242, 1.446, 23.108], [6.022, 9.148, 19.945], [9.392, -0.246, 18.288], [2.487, 5.549, 23.536], [0.74, 2.699, 21.53], [9.49, 7.989, 23.478], [3.084, 1.525, 16.357], [10.313, 8.324, 17.669], [4.296, 2.738, 19.459], [5.995, 0.295, 23.532], [2.218, 4.579, 16.245], [5.955, 6.657, 19.24], [2.753, 1.429, 19.124], [7.702, 2.456, 19.397], [0.712, 0.559, 17.833], [0.738, 5.224, 21.721], [4.238, 6.699, 23.106], [2.678, 0.129, 17.508], [9.491, 9.357, 21.999], [6.185, 5.228, 17.867], [7.745, 7.699, 19.442], [6.082, 3.83, 19.928], [9.486, 5.037, 18.392], [0.814, 5.952, 18.297], [9.488, 5.547, 23.539], [0.74, 1.442, 23.109], [5.992, 9.36, 22.003], [2.402, 9.124, 19.603], [5.99, 5.551, 23.535], [5.821, 6.315, 16.239], [6.261, 9.13, 15.418], [2.422, 3.861, 19.743], [7.743, -0.026, 21.711], [5.99, 2.738, 23.483], [9.491, 2.734, 23.491], [2.489, 9.363, 22.0], [2.487, 7.99, 23.472], [0.739, 7.95, 21.519], [7.741, 6.696, 23.108], [0.739, -0.023, 21.713], [9.49, 4.106, 22.016], [7.75, 2.697, 21.53], [5.986, 7.992, 23.478], [7.73, 3.907, 17.953], [4.241, 7.951, 21.52], [10.754, 3.4, 17.706], [2.696, 5.303, 18.143], [5.042, 3.544, 15.18], [7.613, 9.066, 18.004], [4.852, 8.14, 16.247], [2.636, 6.618, 19.809], [7.745, 7.946, 21.522], [4.239, 5.224, 21.723], [0.422, 3.143, 14.684], [4.244, -0.023, 21.716], [5.99, 4.112, 22.013], [2.492, 2.737, 23.483], [9.476, 3.747, 19.928], [9.87, 5.486, 16.286], [8.11, 6.51, 17.702], [0.738, 6.698, 23.105], [4.443, 4.197, 18.019], [4.12, 7.982, 19.427], [9.489, 0.29, 23.529], [9.5, 9.106, 19.924], [7.742, 5.223, 21.722], [2.487, 4.11, 22.012], [4.242, 2.699, 21.526], [7.187, 4.024, 13.54], [6.997, 10.205, 14.352], [9.452, 8.052, 15.05], [0.504, 4.176, 16.074], [7.721, 0.933, 18.028], [6.28, -0.206, 18.503], [3.741, 7.006, 17.646], [9.436, 6.535, 19.829], [6.972, 1.322, 14.776], [9.418, 7.2, 16.551], [3.034, 9.33, 15.826], [10.397, 2.487, 13.163], [3.389, 4.594, 13.125], [7.647, 9.756, 12.861], [2.948, 2.942, 14.668], [6.166, 2.682, 14.184], [5.719, 1.357, 19.254], [9.55, 1.296, 19.636], [5.203, 5.575, 14.169], [4.666, 9.547, 17.869]]}, "run_times": ["melt and quench of 2 cells with the learned potential PET-MAD, 64 runs (164 atoms): 3,118 to 6,490 s each on 4 vCPUs (AMD EPYC).", "r²SCAN relaxation in VASP, 128 runs (164 atoms): 824 to 10,440 s each on 16 vCPUs (AMD EPYC, Intel Xeon).", "HSE06 single point in VASP, 4 runs (164 atoms): 1,146 to 2,116 s each on 16 vCPUs (AMD EPYC)."]}